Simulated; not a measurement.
{"formula": "CaO", "space_group": "Fm-3m", "property": "barrier to an ion's migration", "of": {"ion": "O", "charge": -2, "mechanism": "vacancy", "path": "the easiest"}, "method": {"name": "r²SCAN in a supercell, on paths from nudged elastic bands in the learned potential PET-MAD", "program": "The DFT code, with UPET 0.3.1 and ASE 3.30 for the paths", "known_error": "For doubly charged ions in crystals without moments we have compared only four barriers with measurements, which plain r²SCAN missed by 0.1 to 0.3 eV, three of them too low."}, "notes": ["The barrier is the least energy, above the lowest form of one isolated vacancy, at which the hops that were found join into an endless path. The energy to make the vacancy, its binding to other defects, and zero-point motion are left out.", "The supercell has 54 atoms and repeats every 10.2 Å, with the crystal's lattice held. The vacancy is made by removing O²⁻, against a uniform background charge, so no polaron goes with it.", "The potential's own values come from structures that the learned potential PET-MAD relaxed and DFT didn't. The potential was trained on r²SCAN, and has no notion of charge.", "Within one search, any second potential only recalculates the energies, with no atom moved, and its figures aren't given here.", "Fixed settings of the search for hops, unless a run says otherwise: BFGS relaxes the defect's forms to 0.015 eV/Å or for 150 steps, whichever comes first. A band starts with 5 to 9 images between its ends, and has springs of 1 eV/Å² and the improved tangent. FIRE moves it to 0.3 eV/Å or for 25 steps, and then, with its top image climbing and looser limits for the others, to 0.04 eV/Å or for 80 steps. A band that passes a resting place is split there. A top image that hasn't settled is then moved on its own, by BFGS. A hop is given up if its ends relax to other places, if over 0.12 eV/Å is left on its top image, or if an atom jumps over 2.2 Å between images. In a larger cell BFGS relaxes each form and saddle to 0.01 eV/Å or for 110 steps, with a saddle kept from moving along its band. Any band still running 120 minutes into the search is stopped, and so is any relaxation at 180 minutes.", "Fixed settings of DFT's correction of a hop: it takes up to 10 quasi-Newton steps, which start from the potential's force constants and move no atom over 0.2 Å. They end once the next is predicted to change the energy by under 0.02 eV, or 0.06 after the last that is allowed, and that change is added. A saddle whose first forces reach 0.15 eV/Å (rms) is also tested by a step off it, if any step is left.", "The remaining notes are on the crystal's structure and ground state.", "The gap in r²SCAN is typically 20 to 30% too narrow, by our tests."], "caution": "Some of these results are doubtful; see the notes after them.", "values": {"barrier_eV": 1.95, "path_crosses_the_crystal": "in all three directions", "hops_calculated_in_DFT": [{"between": "two O sites", "length_Å": 3.39, "direction": "along ⟨110⟩", "saddle_above_the_lowest_form_eV": 1.95}], "neighbours_of_the_moving_ion": {"at_the_limiting_saddle": "2 Ca at 2.07 Å, 2 more Ca at 2.68 Å and 4 O at 2.91 to 3.17 Å", "nearest_other_atom_there": "Ca at 3.10 Å", "nearest_Ca_there_had_they_not_moved": "1.71 Å", "nearest_Ca_when_it_is_on_its_lattice_site": "6 at 2.40 Å"}, "by_the_learned_potential_alone": {"barrier_without_size_correction_eV": null, "energies_along_the_limiting_hop_without_size_correction_eV": [0.0, 0.44, 1.48, 2.45, 2.88, 2.52, 1.6, 0.48, 0.0], "limiting_hop_bows_by_Å": 0.3}}, "structure": {"cell": {"a": 4.795}, "sites": [["Ca", "4a", 0, 0, 0], ["O", "4b", 0.5, 0.5, 0.5]], "relaxed_in": "r²SCAN", "starting_structure": "a measured one from the Crystallography Open Database"}, "ground_state": {"method": "r²SCAN", "program": "dft", "energy_above_hull_meV_per_atom": 0, "magnetic_order": "none"}, "notes_on_the_results": {"notes": ["The barrier isn't corrected for the strain between the defect and its periodic copies, which is often worth 0.1 eV. The potential's correction, from a cell of 324 atoms (17.6 Å), wasn't applied, since the potential is too far from r²SCAN here. By a sum over point charges, the charge's interaction with its copies makes the barrier too high by about 1.0 eV divided by the static permittivity, which wasn't calculated.", "On the potential's vacancy and saddle, r²SCAN found forces of 0.57 eV/Å (rms). Relaxing them in r²SCAN moved atoms by up to 0.12 Å. That took 2 steps for the vacancy and 1 step for the saddle.", "The potential's own barrier has no value, since the top of a hop that may decide the barrier changes from 2.88 to 1.97 eV between supercells of 54 and 324 atoms. Taken as they stand, its energies give 2.88 eV in this supercell.", "The search follows a limited number of forms and hops, and can miss a lower path. Of 2 candidate hops, 1 was followed to a saddle."]}, "run_times": {"this_property": ["The learned potential PET-MAD, relaxations and nudged elastic bands for a vacancy's hops (53 atoms, at least 1 path, minima and saddles relaxed again with 323 atoms): 84 s on 16 vCPUs (AMD EPYC).", "The learned potential PET-MAD, finite-difference Hessian to precondition DFT's steps, 2 runs (53 atoms): 44 to 50 s each on 4 vCPUs (AMD EPYC).", "r²SCAN single point, 6 runs (53 atoms, 1 k-point, charged cell): 7 to 24 s each on 4 vCPUs, summing to 88 s.", "Together these used 35 vCPU-minutes."]}}